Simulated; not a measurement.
{"formula": "Sc2ZrGa2", "space_group": "P4/mbm", "property": "plasma frequency and Fermi velocity", "method": {"name": "r²SCAN", "program": "The DFT code and BoltzTraP2 26.3.1", "known_error": "In our tests on 28 metals, its plasma frequencies missed the measured ones by 13% in the median and were mostly too high, most of all in the magnets Fe and FeSn, at 1.7 and 2.6 times the measured."}, "notes": ["BoltzTraP2 interpolated the bands from 112 irreducible k-points. The sums over the Fermi surface are at 300 K, without spin–orbit coupling. The plasma frequency is Drude's, unscreened. All electrons are taken to have one mean free path λ, which isn't calculated. Correlations that make electrons heavier are left out.", "These are the figures of the magnetic order that is given, and can change much with that order.", "The remaining notes are on the crystal's structure and ground state.", "r²SCAN can give a metal moments that are too large, or that the real one lacks, and can choose the wrong order."], "structure": {"cell": {"a": 7.562, "c": 3.536}, "sites": [["Sc", "4g", 0.1759, 0.6759, 0], ["Zr", "2b", 0, 0, 0.5], ["Ga", "4h", 0.3762, 0.8762, 0.5]], "relaxed_in": "r²SCAN", "starting_structure": "a calculated one from the Alexandria database"}, "values": {"plasma_frequency_eV": 3.75, "rms_fermi_velocity_1e5_m_per_s": 3.68, "resistivity_times_mean_free_path_1e-16_ohm_m2": 14.0, "lowest_plasma_frequency_eV": 2.46, "highest_plasma_frequency_eV": 5.48, "resistivity_times_mean_free_path_along_best_axis_1e-16_ohm_m2": 7.15, "resistivity_times_mean_free_path_along_worst_axis_1e-16_ohm_m2": 26.9, "spin_polarisation_of_current_percent": 35}, "ground_state": {"method": "r²SCAN", "program": "dft", "energy_above_hull_meV_per_atom": 94, "magnetic_order": "ferromagnetic"}, "notes_on_the_results": {"notes": ["The plasma frequency is 2.46 eV in the ab plane and 5.48 along c, with a root mean square of 3.75.", "The resistivity times λ is 26.9 × 10⁻¹⁶ Ω m² in the ab plane and 7.15 along c, with a harmonic mean of 14.0.", "The mean plasma frequency is 3.08 eV for the majority spin and 2.14 eV for the minority spin, which add in squares. In these sums the two spins have 0.40 and 0.40 states per eV and atom, with root-mean-square velocities of 4.27 and 2.97 × 10⁵ m/s. With one relaxation time, the current's spin polarisation is 35%, in favour of the majority spin."]}, "run_times": {"this_property": ["r²SCAN single point with band energies, 3 runs (10 atoms, 512 k-points, spin-polarised): from 25 s (bands at 112 k-points) to 53 s (bands at 320 k-points) on 16 vCPUs (Intel Xeon), summing to 1.8 min.", "BoltzTraP2, band interpolation and Boltzmann transport, 2 runs (10 atoms, 21 bands): 5 s (48 irreducible k-points) and 5 s (112 irreducible k-points) on 4 vCPUs (Intel Xeon).", "Together these used 29 vCPU-minutes."]}}